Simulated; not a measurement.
{"formula": "RbSc(SeO3)2", "space_group": "P6_3mc", "property": "elastic stiffness", "method": {"name": "r²SCAN, from the stresses under strains of about 1% with the atoms relaxed, at 0 K", "program": "dft", "known_error": "In our tests of r²SCAN on semiconductors and insulators without moments, the bulk modulus was typically 6% from the measured one (167 crystals), and the shear modulus 4%, mostly too high (57)."}, "notes": ["The constants are the independent ones, in Voigt's notation, with x along a and y in the plane of a and b.", "The first three moduli are a polycrystal's, as Hill's means of Reuss's and Voigt's bounds, and they give the sound speeds and the Debye temperature. The hydrostatic bulk modulus is a single crystal's, in the limit of zero pressure. The minimum conductivity is Cahill's estimate of what vibrations alone would carry in the same solid fully disordered, at high temperature, and isn't the crystal's.", "An elastically stable crystal can still have unstable vibrations.", "The remaining notes are on the crystal's structure and ground state.", "The gap in r²SCAN is typically 20 to 30% too narrow, by our tests."], "caution": "Some of these results are doubtful; see the notes after them.", "structure": {"cell": {"a": 5.622, "c": 12.263}, "sites": [["Rb", "2b", "1/3", "2/3", 0], ["Sc", "2b", "1/3", "2/3", 0.3092], ["Se", "2a", 0, 0, 0.3441], ["Se", "2b", "1/3", "2/3", 0.6527], ["O", "6c", 0.1559, 0.8441, 0.4084], ["O", "6c", 0.4904, 0.5096, 0.7119]], "relaxed_in": "r²SCAN", "starting_structure": "a measured one from the Crystallography Open Database"}, "values": {"bulk_modulus_GPa": 39.4, "shear_modulus_GPa": 24.5, "young_modulus_GPa": 60.9, "poisson_ratio": 0.24, "elastically_stable": true, "elastic_constants_GPa": {"C11": 142, "C12": 46.9, "C13": 18.4, "C33": 26.4, "C44": 13.4}, "density_g_per_cm3": 3.8, "hydrostatic_bulk_modulus_GPa": 25.7, "bulk_modulus_bounds_GPa": [25.7, 53.2], "shear_modulus_bounds_GPa": [18.9, 30.1], "universal_anisotropy_index": 4.0, "bulk_over_shear_modulus": 1.61, "young_moduli_along_x_y_z_GPa": [121, 121, 22.8], "linear_compressibilities_along_x_y_z_per_TPa": [1.85, 1.85, 35.3], "longitudinal_sound_speed_km_per_s": 4.35, "transverse_sound_speed_km_per_s": 2.54, "mean_sound_speed_km_per_s": 2.82, "debye_temperature_K": 327, "minimum_lattice_thermal_conductivity_W_per_m_K": 0.8}, "ground_state": {"method": "r²SCAN", "program": "dft", "energy_above_hull_meV_per_atom": 0, "magnetic_order": "none"}, "notes_on_the_results": {"notes": ["The crystal is so anisotropic that its polycrystal's moduli are only a rough guide."]}, "run_times": {"this_property": ["r²SCAN relaxation in a fixed cell for the elastic constants, 5 runs (20 atoms, 75 k-points): from 11 s (2 steps) to 36 s (6 steps) on 16 vCPUs (AMD EPYC), summing to 1.9 min."]}}